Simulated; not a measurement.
{"formula": "Cu3Te2", "space_group": "P-42_1m", "property": "Bader charges", "method": {"name": "r²SCAN, with Bader's analysis of the density", "program": "our DFT code", "known_error": "In our tests on over 100 crystals, our DFT code's and VASP's mean charges of an element differed by 0.01 e in the median, and by about 0.3 e at most, in perchlorates, where our DFT code's match a calculation with all the electrons."}, "notes": ["A Bader charge is not an oxidation state: in a salt it's usually smaller, and in an alloy it also counts how the atoms share the space.", "Our own script averages the atoms' charges, and gives any maximum of the density on a bond between two like atoms of a non-metal or metalloid to those atoms.", "Electrons between the atoms, as in an electride, count as an atom's unless the density has a maximum there.", "The values leave out spin–orbit coupling."], "structure": {"cell": {"a": 6.559, "c": 4.749}, "sites": [["Cu", "2a", 0, 0, 0], ["Cu", "4e", 0.1424, 0.6424, 0.2188], ["Te", "4e", 0.2614, 0.7614, 0.7208]], "relaxed_in": "r²SCAN", "starting_structure": "a calculated one from the Alexandria database"}, "values": {"mean_charges_e": {"Cu": 0.21, "Te": -0.32}, "mean_basin_volumes_Å3": {"Cu": 14.3, "Te": 29.6}}, "ground_state": {"method": "r²SCAN", "program": "our DFT code", "energy_above_hull_meV_per_atom": 12, "magnetic_order": "none"}, "notes_on_the_results": {"notes": ["The remaining notes are on the crystal's structure and ground state.", "An estimate puts this formula's other structure higher. It rests on a stored DFT result in our DFT code's r²SCAN+rVV10, shifted by a fit to the scale of our DFT code's r²SCAN. Only the shift depends on a structure that a learned potential relaxed."]}, "run_times": {"this_property": ["Our DFT code, r²SCAN single point with Bader charges (10 atoms, 432 k-points): 54 s on 4 vCPUs (Intel Xeon)."]}}